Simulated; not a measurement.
{"formula": "Tb3FeAlS7", "space_group": "P6_3", "property": "band gap", "method": {"name": "HSE06, without phonons or spin–orbit coupling", "program": "our DFT code", "known_error": "In our tests on 44 magnetic insulators of 3d metals, HSE06 missed the measured gap, mostly an edge of absorption, by 0.7 eV on average, and was usually too wide."}, "notes": ["HSE06's band edges were sought on its k-mesh, at points where the ground state's bands lie at or near their edges, and where its own levels pointed to a narrower gap. So a place that symmetry doesn't fix is usually taken from those bands, and is only rough.", "Real 4f levels can lie within the gap, and absorb light below it.", "HSE06 can open a false gap in a magnetic chalcogenide, pnictide or intermetallic compound of V, Cr, Fe, Co or Ni that is really a metal, or make a real gap far too wide: in one of our tests three times the measured one.", "Coordinates of k are in the reciprocal axes of the conventional cell.", "The remaining notes are on the crystal's structure and ground state.", "Tb is calculated as trivalent, with its 4f electrons held in the core, so their moment and levels are left out. Its PAW file is pslibrary's, regenerated with an added f projector that was set by agreement with VASP.", "r²SCAN can choose the wrong magnetic order, or give one to a crystal that really has none."], "caution": "The crystal's structure or ground state is in some doubt; see the notes after the results.", "values": {"band_gap_eV": 2.49, "gap_type": "indirect", "valence_top_at": "M", "conduction_bottom_at": "L", "least_direct_gap_eV": 2.79, "least_direct_gap_at": "near k = (0.5, 0, 0.25)"}, "structure": {"cell": {"a": 9.633, "c": 6.147}, "sites": [["Tb", "6c", 0.1542, 0.3776, 0], ["Fe", "2a", 0, 0, 0.1731], ["Al", "2b", "1/3", "2/3", 0.5761], ["S", "2b", "1/3", "2/3", 0.2133], ["S", "6c", 0.1018, 0.2374, 0.4138], ["S", "6c", 0.0914, 0.5698, 0.7296]], "relaxed_in": "r²SCAN", "starting_structure": "a calculated one from the Materials Project"}, "ground_state": {"method": "r²SCAN", "program": "our DFT code", "energy_above_hull_meV_per_atom": 13, "band_gap_eV": 0.71, "magnetic_order_without_4f_moments": "antiferromagnetic", "kind_of_order_is_decided_in_this_method": false}, "notes_on_the_results": {"notes": ["The remaining notes are on the crystal's structure and ground state.", "The crystal's relaxation moved far from the starting structure.", "The magnetic order is undecided, since the states that were compared may fill their orbitals differently.", "A distortion to a lower symmetry strains the crystal by up to 0.5% and shifts atoms by up to 0.04 Å, which is averaged out in the structure that is given."]}, "run_times": {"this_property": ["Our DFT code, HSE06 single point with band energies (24 atoms, 20 k-points, bands at 6 k-points, spin-polarised): 33 min on 16 vCPUs (AMD EPYC)."]}}